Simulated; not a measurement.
{"formula": "LiAlO2", "space_group": "R-3m", "property": "large polarons", "method": {"name": "r²SCAN, by Fröhlich's model and Feynman's solution of it, from the band masses, the Born charges and the vibrations at Γ", "program": "dft", "known_error": "In our tests on six simple semiconductors and halides, the electrons' coupling lay within 20% of the value that follows from measurements in five (listed by Devreese, arXiv:cond-mat/0004497) and was half of it in CuCl (whose measured phonon we took from memory), and holes, edges of d or f bands and compounds of Pb, Bi or Po weren't tested."}, "notes": ["Masses are in electron masses, at the polar phonons' energy from each band edge, and α is the Fröhlich coupling. The model leaves out short-range forces, which can trap a carrier whatever its α.", "Here k is in the reciprocal vectors of the cell that is given.", "The remaining notes are on the crystal's structure and ground state.", "The measured crystal that matches it was made under high pressure, and may be only metastable at normal pressure.", "The gap in r²SCAN is typically 20 to 30% too narrow, by our tests."], "caution": "Some of these results are doubtful; see the notes after them.", "values": {"electron_frohlich_coupling": 2.2, "electron_polaron_binding_meV": 222, "electron_polaron_mass_m_e": 0.82, "hole_frohlich_coupling": 4.77, "hole_polaron_binding_meV": 503, "hole_polaron_mass_m_e": null, "mean_longitudinal_polar_phonon_meV": 98}, "structure": {"cell": {"a": 2.797, "c": 14.162}, "sites": [["Li", "3a", 0, 0, 0], ["Al", "3b", 0, 0, 0.5], ["O", "6c", 0, 0, 0.2385]], "relaxed_in": "r²SCAN", "starting_structure": "a measured one from the Crystallography Open Database"}, "ground_state": {"method": "r²SCAN", "program": "dft", "energy_above_hull_meV_per_atom": 0, "magnetic_order": "none"}, "notes_on_the_results": {"notes": ["ε∞ is 2.91 and ε₀ is 11.0, and 1/ε∞ − 1/ε₀, as a mean over directions, is 0.253. The longitudinal polar modes that screen most lie between 84 and 106 meV.", "Electrons, at Γ: the conductivity mass is 0.53, and α uses ⟨√m⟩² = 0.54. Summed over the polar modes, α is 2.20, and with a mean phonon of 98 meV the length √(ħ/2mω) is 8.5 Å. The polaron is bound by 222 meV, and its mass is 0.82.", "Holes, at a point near k = (0.08, 0.08, 0): the conductivity mass is 1.9, and α uses ⟨√m⟩² = 2.5. Summed over the polar modes, α is 4.77, and with a mean phonon of 98 meV the length √(ħ/2mω) is 3.9 Å. The polaron is bound by 503 meV, and its mass is 18. With the band's anisotropy, the coupling is taken to add to the polaron's mass as α = 6.48 would in a round band. By direction and band, the masses run from about 0.86 to 11 or more, so one mass stands for them only roughly. The polaron's mass counts as no value, since at so strong a coupling it rises steeply with any error in α, and the carrier may trap itself."]}, "run_times": {"this_property": ["r²SCAN DFPT Γ-point phonons, permittivity and Born charges with their ground state (4 atoms, 256 k-points, further k-points of its own for the field's response): 18 s on 4 vCPUs (Intel Xeon).", "r²SCAN single point with band energies, 4 runs (4 atoms, 256 k-points): from 4 s (bands at 56 k-points) to 5 s (bands at 4 k-points) on 4 vCPUs (Intel Xeon), summing to 18 s.", "Together these used 2.4 vCPU-minutes."]}}